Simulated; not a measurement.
{"formula": "NbCuAl", "space_group": "I4mm", "property": "plasma frequency and Fermi velocity", "method": {"name": "r²SCAN", "program": "The DFT code and BoltzTraP2 26.3.1", "known_error": "In our tests on 28 metals, its plasma frequencies missed the measured ones by 13% in the median and were mostly too high, most of all in the magnets Fe and FeSn, at 1.7 and 2.6 times the measured."}, "notes": ["BoltzTraP2 interpolated the bands from 387 irreducible k-points. The sums over the Fermi surface are at 300 K, without spin–orbit coupling. The plasma frequency is Drude's, unscreened. All electrons are taken to have one mean free path λ, which isn't calculated. Correlations that make electrons heavier are left out."], "structure": {"cell": {"a": 2.882, "c": 10.606}, "sites": [["Nb", "2a", 0, 0, 0], ["Cu", "2a", 0, 0, 0.324], ["Al", "2a", 0, 0, 0.6866]], "relaxed_in": "r²SCAN", "starting_structure": "a calculated one from the Alexandria database"}, "values": {"plasma_frequency_eV": 4.66, "rms_fermi_velocity_1e5_m_per_s": 5.37, "resistivity_times_mean_free_path_1e-16_ohm_m2": 12.7, "lowest_plasma_frequency_eV": 2.59, "highest_plasma_frequency_eV": 5.4, "resistivity_times_mean_free_path_along_best_axis_1e-16_ohm_m2": 9.58, "resistivity_times_mean_free_path_along_worst_axis_1e-16_ohm_m2": 37.5}, "ground_state": {"method": "r²SCAN", "program": "dft", "energy_above_hull_meV_per_atom": 106, "magnetic_order": "none"}, "notes_on_the_results": {"notes": ["The plasma frequency is 5.40 eV in the ab plane and 2.59 along c, with a root mean square of 4.66. On their own k-mesh, these sums have 0.42 states per eV and atom at the Fermi level.", "The resistivity times λ is 9.58 × 10⁻¹⁶ Ω m² in the ab plane and 37.5 along c, with a harmonic mean of 12.7.", "The remaining notes are on the crystal's structure and ground state.", "The crystal lies 106 meV per atom above another structure of this formula, one from our own calculations in space group Cmcm."]}, "run_times": {"this_property": ["r²SCAN single point with band energies, 3 runs (3 atoms, 1,125 k-points): from 15 s (bands at 161 k-points) to 20 s (bands at 320 k-points) on 4 vCPUs (Intel Xeon), summing to 50 s.", "BoltzTraP2, band interpolation and Boltzmann transport, 2 runs (3 atoms, 3 bands): 8 s (161 irreducible k-points) and 8 s (387 irreducible k-points) on 4 vCPUs (Intel Xeon).", "Together these used 4.4 vCPU-minutes."]}}